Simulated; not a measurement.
{"series": "A radical breaks one of a surface atom's bonds (the surface: α-quartz SiO₂(0001) with 9.7 F per nm²; the site: 1; the bond: to *O (a back bond); the atom's end groups: F₃; the atom's bonds to the solid: 1; the atom that the radical attacks: its neighbour; the earlier steps: 1 × HF)", "what_changes": "the etchant", "about": "These values are gathered from the members' own records, and the series may have further members that aren't given here. A pair of members is compared in the methods that have both. The methods disagree on it if two put it in opposite orders, each by more than any stated margin, and it's otherwise too close to tell if one is within that margin. Signs are counted likewise. A percentage is null where the mean size is within the margin. Agreement between methods doesn't show that they're right.", "quantities": [{"quantity": "the adsorption energy, in eV", "methods_and_checks": ["Plane-wave PAW DFT on slabs in VASP 6.6.1, with no zero-point terms. A learned potential proposed the structures, r²SCAN+rVV10 converged them, and any other method is a single point on those. For five abstractions of H from silanes and germane by H or Br atoms in the gas, whose measured activation energies are 0.03 to 0.22 eV, r²SCAN+rVV10 and HSE06-D3(BJ) gave no barrier, and CCSD(T) on r²SCAN+rVV10's paths was 67% too low, so all missed our mark. The highest step of one atom's removal didn't predict the measured activation energies of eight whole etches of Si and SiO₂, and missed our mark. Three of those, all by halogens or their atoms, had a stage for which no path to a stable product was found, and the other five were off by 0.8 eV on average (about 80%). These checks, and any counts of repeated searches, are from calculations in our DFT code, another code. The quickest 26 of 28 steps that were searched afresh in both codes had the same sort of outcome, though in one a search found only a part of the path. Their r²SCAN+rVV10 barriers and other energies differed by a mean 0.018 eV (under 2%), and by at most 0.05 eV but for two reaction energies (0.13 and 0.28 eV), whose searches probably found different products. The other 2 weren't compared. RPBE has no dispersion term, so can put a state that dispersion binds, as it does a large adsorbed molecule, far too high. The methods' agreement is therefore also counted without it."], "members": [{"member": "CF₃", "note": "Its own record lists a doubt.", "r²SCAN+rVV10": -0.19, "HSE06-D3(BJ)": -0.11, "rev-vdW-DF2": -0.13, "RPBE": 0.13}, {"member": "H", "note": "Its own record lists a doubt.", "r²SCAN+rVV10": -0.05, "HSE06-D3(BJ)": -0.02, "rev-vdW-DF2": -0.04, "RPBE": 0.04}], "agreement": {"margin": 0.03, "all methods but RPBE": {"on_each_member's_sign": {"agree": 1, "disagree": 0, "too_close_to_tell": 1}, "on_each_pair's_order": {"agree": 1, "disagree": 0}}, "all methods": {"on_each_member's_sign": {"agree": 0, "disagree": 2}, "on_each_pair's_order": {"agree": 0, "disagree": 1}}, "HSE06-D3(BJ) against r²SCAN+rVV10": {"on_each_member's_sign": {"agree": 1, "disagree": 0, "too_close_to_tell": 1}, "on_each_pair's_order": {"agree": 1, "disagree": 0}, "mean_difference": 0.055, "mean_absolute_difference_as_percent_of_the_mean_size": 45.8, "mean_absolute_difference_in_changes_between_members_as_percent_of_their_mean_size": 35.7}, "rev-vdW-DF2 against r²SCAN+rVV10": {"on_each_member's_sign": {"agree": 2, "disagree": 0}, "on_each_pair's_order": {"agree": 1, "disagree": 0}, "mean_difference": 0.035, "mean_absolute_difference_as_percent_of_the_mean_size": 29.2, "mean_absolute_difference_in_changes_between_members_as_percent_of_their_mean_size": 35.7}, "RPBE against r²SCAN+rVV10": {"on_each_member's_sign": {"agree": 0, "disagree": 2}, "on_each_pair's_order": {"agree": 0, "disagree": 1}, "mean_difference": 0.205, "mean_absolute_difference_as_percent_of_the_mean_size": 170.8, "mean_absolute_difference_in_changes_between_members_as_percent_of_their_mean_size": 164.3}}}, {"quantity": "the reaction energy, in eV", "methods_and_checks": ["Plane-wave PAW DFT on slabs in VASP 6.6.1, with no zero-point terms. A learned potential proposed the structures, r²SCAN+rVV10 converged them, and any other method is a single point on those. For five abstractions of H from silanes and germane by H or Br atoms in the gas, whose measured activation energies are 0.03 to 0.22 eV, r²SCAN+rVV10 and HSE06-D3(BJ) gave no barrier, and CCSD(T) on r²SCAN+rVV10's paths was 67% too low, so all missed our mark. The highest step of one atom's removal didn't predict the measured activation energies of eight whole etches of Si and SiO₂, and missed our mark. Three of those, all by halogens or their atoms, had a stage for which no path to a stable product was found, and the other five were off by 0.8 eV on average (about 80%). These checks, and any counts of repeated searches, are from calculations in our DFT code, another code. The quickest 26 of 28 steps that were searched afresh in both codes had the same sort of outcome, though in one a search found only a part of the path. Their r²SCAN+rVV10 barriers and other energies differed by a mean 0.018 eV (under 2%), and by at most 0.05 eV but for two reaction energies (0.13 and 0.28 eV), whose searches probably found different products. The other 2 weren't compared. RPBE has no dispersion term, so can put a state that dispersion binds, as it does a large adsorbed molecule, far too high. The methods' agreement is therefore also counted without it."], "members": [{"member": "CF₃", "note": "Its own record lists a doubt.", "r²SCAN+rVV10": 1.57, "HSE06-D3(BJ)": 1.57, "rev-vdW-DF2": 1.32, "RPBE": 1.28}, {"member": "H", "note": "Its own record lists a doubt.", "r²SCAN+rVV10": 0.93, "HSE06-D3(BJ)": 0.85, "rev-vdW-DF2": 0.54, "RPBE": -0.08}], "agreement": {"margin": 0.03, "all methods but RPBE": {"on_each_member's_sign": {"agree": 2, "disagree": 0}, "on_each_pair's_order": {"agree": 1, "disagree": 0}}, "all methods": {"on_each_member's_sign": {"agree": 1, "disagree": 1}, "on_each_pair's_order": {"agree": 1, "disagree": 0}}, "HSE06-D3(BJ) against r²SCAN+rVV10": {"on_each_member's_sign": {"agree": 2, "disagree": 0}, "on_each_pair's_order": {"agree": 1, "disagree": 0}, "mean_difference": -0.04, "mean_absolute_difference_as_percent_of_the_mean_size": 3.2, "mean_absolute_difference_in_changes_between_members_as_percent_of_their_mean_size": 12.5}, "rev-vdW-DF2 against r²SCAN+rVV10": {"on_each_member's_sign": {"agree": 2, "disagree": 0}, "on_each_pair's_order": {"agree": 1, "disagree": 0}, "mean_difference": -0.32, "mean_absolute_difference_as_percent_of_the_mean_size": 25.6, "mean_absolute_difference_in_changes_between_members_as_percent_of_their_mean_size": 21.9}, "RPBE against r²SCAN+rVV10": {"on_each_member's_sign": {"agree": 1, "disagree": 1}, "on_each_pair's_order": {"agree": 1, "disagree": 0}, "mean_difference": -0.65, "mean_absolute_difference_as_percent_of_the_mean_size": 52.0, "mean_absolute_difference_in_changes_between_members_as_percent_of_their_mean_size": 112.5}}}]}